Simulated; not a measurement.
{"formula": "SrTa2O6", "space_group": "Pnma", "property": "effective masses", "method": {"name": "r²SCAN without spin–orbit coupling or phonons, as the bare bands' conductivity masses, averaged over each edge's carriers at 300 K", "program": "The DFT code and BoltzTraP2 26.3.1"}, "notes": ["A carrier's mass is the harmonic mean over directions.", "The distance to the next band is the least at one k-point, among the states within 0.1 eV of the edge.", "Spin–orbit coupling on its heavy atoms can change the masses markedly.", "The remaining notes are on the crystal's structure and ground state.", "In a wide-gap oxide of Ti, V, Nb, Ta, Mo or W, the gap in r²SCAN is typically 0 to 15% below the measured edge of absorption, by our tests."], "caution": "Some of these results are doubtful; see the notes after them.", "values": {"electron_mass_mₑ": 1.1, "electron_masses_by_direction_mₑ": {"along b": 0.62, "along a": 1.3, "along c": 4.7}, "electron_density_of_states_mass_mₑ": 1.5, "effective_density_of_conduction_states_at_300_K_per_cm3": 4.6e+19, "conduction_bottom_at": "Γ", "distance_to_the_next_conduction_band_eV": 0.13, "hole_mass_mₑ": 7.9, "hole_masses_by_direction_mₑ": {"along b": 5.1, "along a": 8.8, "along c": 14}, "hole_density_of_states_mass_mₑ": 9.0, "effective_density_of_valence_states_at_300_K_per_cm3": 6.8e+20, "valence_top_at": "Γ", "distance_to_the_next_valence_band_eV": 0.0}, "structure": {"cell": {"a": 11.044, "b": 7.639, "c": 5.625}, "sites": [["Sr", "4c", 0.0395, 0.25, 0.0378], ["Ta", "8d", 0.1425, 0.5043, 0.5355], ["O", "4c", 0.1459, 0.25, 0.4699], ["O", "4c", 0.3702, 0.25, 0.1384], ["O", "8d", 0.0242, 0.5336, 0.2819], ["O", "8d", 0.2135, 0.0488, 0.859]], "relaxed_in": "r²SCAN", "starting_structure": "a measured one from the Crystallography Open Database"}, "ground_state": {"method": "r²SCAN", "program": "dft", "energy_above_hull_meV_per_atom": 0, "magnetic_order": "none"}, "notes_on_the_results": {"on_the_method": {"known_error": "We have no test on bands as narrow as its holes', whose masses depend strongly on the functional, and whose real carriers often hop as small polarons, while in our tests the electrons' masses of 12 semiconductors were 8% off HSE06's."}}, "run_times": {"this_property": ["r²SCAN single point with band energies, 6 runs (36 atoms, 24 k-points): from 14 s (bands at 28 k-points) to 98 s (bands at 320 k-points) on 16 vCPUs, summing to 5.4 min.", "BoltzTraP2, band interpolation and Boltzmann transport (36 atoms, 16 bands, 439 irreducible k-points): 10 s on 4 vCPUs (AMD EPYC).", "Together these used 87 vCPU-minutes."]}}